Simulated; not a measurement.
{"formula": "Co3Ir", "space_group": "Pmmm", "property": "plasma frequency and Fermi velocity", "method": {"name": "r²SCAN", "program": "The DFT code and BoltzTraP2 26.3.1", "known_error": "In our tests on 28 metals, its plasma frequencies missed the measured ones by 13% in the median and were mostly too high, most of all in the magnets Fe and FeSn, at 1.7 and 2.6 times the measured."}, "notes": ["BoltzTraP2 interpolated the bands from 1680 irreducible k-points. The sums over the Fermi surface are at 300 K, without spin–orbit coupling. The plasma frequency is Drude's, unscreened. All electrons are taken to have one mean free path λ, which isn't calculated. Correlations that make electrons heavier are left out.", "These are the figures of the magnetic order that is given, and can change much with that order.", "The remaining notes are on the crystal's structure and ground state.", "r²SCAN puts the magnetic metals Cr, Fe and Co too low in energy beside many of their compounds, so one that has been made can seem unstable, most of all where that element is among its competing phases.", "The magnetic orders were compared without spin–orbit coupling, which is strong on Ir, and can change which is lowest.", "r²SCAN can give a metal moments that are too large, or that the real one lacks, and can choose the wrong order."], "caution": "The crystal's structure or ground state is in some doubt; see the notes after the results.", "structure": {"cell": {"a": 2.632, "b": 3.532, "c": 5.17}, "sites": [["Co", "1a", 0, 0, 0], ["Co", "2t", 0.5, 0.5, 0.2372], ["Ir", "1c", 0, 0, 0.5]], "relaxed_in": "r²SCAN", "starting_structure": "a calculated one from the Alexandria database"}, "values": {"plasma_frequency_eV": 6.29, "rms_fermi_velocity_1e5_m_per_s": 5.01, "resistivity_times_mean_free_path_1e-16_ohm_m2": 7.19, "lowest_plasma_frequency_eV": 5.83, "highest_plasma_frequency_eV": 6.69, "resistivity_times_mean_free_path_along_best_axis_1e-16_ohm_m2": 6.23, "resistivity_times_mean_free_path_along_worst_axis_1e-16_ohm_m2": 8.73, "spin_polarisation_of_current_percent": 20}, "ground_state": {"method": "r²SCAN", "program": "dft", "energy_above_hull_meV_per_atom": 45, "magnetic_order": "ferromagnetic"}, "notes_on_the_results": {"notes": ["The plasma frequency is 6.69 eV along a, 6.31 along b and 5.83 along c, with a root mean square of 6.29.", "The resistivity times λ is 6.23 × 10⁻¹⁶ Ω m² along a, 7.03 along b and 8.73 along c, with a harmonic mean of 7.19.", "The mean plasma frequency is 4.87 eV for the majority spin and 3.98 eV for the minority spin, which add in squares. In these sums the two spins have 0.16 and 0.56 states per eV and atom, with root-mean-square velocities of 8.25 and 3.60 × 10⁵ m/s. With one relaxation time, the current's spin polarisation is 20%, in favour of the majority spin.", "The remaining notes are on the crystal's structure and ground state.", "Another structure of this formula, one built by analogy with a form of Mn₃Ir, in space group P6_3/mmc, lies 29 meV per atom below the crystal."]}, "run_times": {"this_property": ["r²SCAN single point with band energies, 7 runs (4 atoms, 4,500 k-points, spin-polarised): from 14 s (bands at 560 k-points) to 36 s (bands at 320 k-points) on 16 vCPUs (Intel Xeon), summing to 3.5 min.", "BoltzTraP2, band interpolation and Boltzmann transport, 3 runs (4 atoms, 15 bands): from 18 s (630 irreducible k-points) to 30 s (1,680 irreducible k-points) on 4 vCPUs (AMD EPYC), summing to 67 s.", "Together these used 60 vCPU-minutes."]}}